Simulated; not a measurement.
{"formula": "HfV2Ni9", "space_group": "P4/mmm", "property": "Bader charges", "method": {"name": "r²SCAN, with Bader's analysis of the density", "program": "our DFT code", "known_error": "In our tests on over 100 crystals, our DFT code's and VASP's mean charges of an element differed by 0.01 e in the median, and by about 0.3 e at most, in perchlorates, where our DFT code's match a calculation with all the electrons."}, "notes": ["Sites are numbered by element in the order of the structure's list, and are given only where an element's atoms differ by 0.05 e or more.", "A Bader charge is not an oxidation state: in a salt it's usually smaller, and in an alloy it also counts how the atoms share the space.", "Our own script averages the atoms' charges, and gives any maximum of the density on a bond between two like atoms of a non-metal or metalloid to those atoms.", "Electrons between the atoms, as in an electride, count as an atom's unless the density has a maximum there.", "The values leave out spin–orbit coupling.", "The remaining notes are on the crystal's structure and ground state.", "r²SCAN can give a metal moments that are too large, or that the real one lacks, and can choose the wrong order."], "values": {"mean_charges_e": {"Hf": 1.59, "V": 1.14, "Ni": -0.43}, "charges_of_unlike_sites_e": {"Ni1": -0.57, "Ni2": -0.39, "Ni3": -0.36, "Ni4": -0.45}, "mean_basin_volumes_Å3": {"Hf": 11.7, "V": 9.3, "Ni": 12.0}}, "structure": {"cell": {"a": 3.596, "c": 10.714}, "sites": [["Hf", "1a", 0, 0, 0], ["V", "2g", 0, 0, 0.3392], ["Ni", "1c", 0.5, 0.5, 0], ["Ni", "2e", 0, 0.5, 0.5], ["Ni", "2h", 0.5, 0.5, 0.3382], ["Ni", "4i", 0, 0.5, 0.1779]], "relaxed_in": "r²SCAN", "starting_structure": "a calculated one from the Alexandria database"}, "ground_state": {"method": "r²SCAN", "program": "our DFT code", "energy_above_hull_meV_per_atom": 70, "magnetic_order": "antiferromagnetic"}, "run_times": {"this_property": ["Our DFT code, r²SCAN single point with Bader charges (24 atoms, 300 k-points, spin-polarised): 45 s on 16 vCPUs (AMD EPYC)."]}}